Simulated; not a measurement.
{"formula": "La2Y3Mg", "space_group": "P-1", "property": "orbital make-up of the electronic states", "method": {"name": "r²SCAN, with Löwdin's projections of the states", "program": "our DFT code", "known_error": "In our tests on 61 crystals, our DFT code and VASP agreed within 0.05 eV on a centre and 1 point on a share nine times in ten, but another choice of orbitals often changes a share by 10 to 60% of itself, and typically moves a centre by 0.1 eV, or by 0.3 for an early metal's d and 0.7 for a metal's p."}, "notes": ["Our DFT code projects the states on free atoms' orbitals, made orthogonal by Löwdin's method, and our own script averages over energy, so counts and shares are approximate.", "A shell's centre is the mean energy of the middle 80% of its filled states, over all its element's atoms, and its marks are the means around their 10% and 90% points. Its count includes its share of the bonds, so a formally empty shell has one too.", "Energies are from the Fermi level, and states are counted down to −12 eV, or −17 for La 5d and Y 4d. A shell may have gaps between its marks, so its centre is a mean and needn't be a level. Weight in a distant band can pull a mark far out, and the centre too.", "Densities of states are of both spins, and are converged to about 5%, except beside narrow peaks and in dips. Those at the Fermi level are averaged over about 0.1 eV, so beside a steep edge they take in its tail.", "The rest of the states lies in shells that aren't named, such as most elements' outer s, or in no orbital, as between the atoms. Most metals' empty p shells aren't projected on, so their neighbours' counts and shares take in part of that weight.", "The d shells of La and Y are wide enough to take in part of the neighbours' states, so their weight in the filled states and at the Fermi level can be too high.", "The f shell of La is empty in the free atom, so its count is mixed in from other states, and its weight in the filled states and at the Fermi level depends much on the projection."], "values": {"filled_shells": {"La 5d": {"electrons_per_atom": 2.7, "centre_eV": -0.98, "lower_mark_eV": -2.2, "upper_mark_eV": -0.2}, "La 4f": {"electrons_per_atom": 0.1, "centre_eV": -0.56, "lower_mark_eV": -1.4, "upper_mark_eV": -0.1}, "Y 4d": {"electrons_per_atom": 2.0, "centre_eV": -0.87, "lower_mark_eV": -2.1, "upper_mark_eV": -0.2}}, "states_at_the_fermi_level_per_eV_per_atom": 1.13, "mean_states_per_eV_per_atom_in_ranges_from_the_fermi_level": {"−1.5 to 0 eV": 1.2, "−0.3 to 0 eV": 1.22, "0 to 0.3 eV": 1.1, "0 to 1.5 eV": 1.37}, "shares_at_the_fermi_level_percent": {"Y 4d": 53, "La 5d": 30, "La 4f": 3, "the rest": 14}, "states_at_the_fermi_level_per_eV_per_atom_of_its_element": {"La 5d": 1.01, "La 4f": 0.11, "Y 4d": 1.19}}, "structure": {"cell": {"a": 6.81, "b": 6.868, "c": 8.777, "alpha": 82.82, "beta": 79.78, "gamma": 79.88}, "sites": [["La", "2i", 0.1273, 0.0079, 0.1606], ["La", "2i", 0.2813, 0.6463, 0.4536], ["Y", "2i", 0.0351, 0.5123, 0.1846], ["Y", "2i", 0.2507, 0.1382, 0.5316], ["Y", "2i", 0.4254, 0.7029, 0.8395], ["Mg", "2i", 0.3882, 0.2117, 0.8557]], "relaxed_in": "r²SCAN", "starting_structure": "a calculated one from the Alexandria database"}, "ground_state": {"method": "r²SCAN", "program": "our DFT code", "energy_above_hull_meV_per_atom": 58, "magnetic_order": "none"}, "notes_on_the_results": {"notes": ["Within 1.5 eV of the Fermi level the density of states, per eV and atom and averaged over about 0.1 eV, is highest (1.89) at the upper end of that range. Within 1.5 eV of the Fermi level it is lowest (0.74) at −1.45 eV."]}, "run_times": {"this_property": ["Our DFT code, r²SCAN single point with density of states (12 atoms, 144 k-points, 800-point k-mesh for the density of states): 1.7 min on 16 vCPUs (AMD EPYC)."]}}